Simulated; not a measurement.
{"formula": "As2Se3", "space_group": "P2_1/m", "property": "surface energy and band edges", "of": {"face": "(2 0 1)", "termination": "As (out of As16Se18), with 2 Se (out of 3 Se) at 0.33 Å, Se (out of 3 Se) at 2.37 Å, As15Se18 (out of As16Se18) at 2.79 Å and 3 Se at 3.18 Å beneath it as cut"}, "method": {"name": "r²SCAN+rVV10 on a slab", "program": "dft"}, "notes": ["The cut isn't flat, but goes round some atoms.", "The cut breaks 7.1 As–Se (2.47 to 2.86 Å) bonds per nm², for the two new faces together.", "The slab is bare and stoichiometric. A learned potential (PET-OMat) chose its cut and starting positions, from which r²SCAN+rVV10 relaxed it, with its middle held."], "caution": "Some of these results are doubtful; see the notes after them.", "structure": {"cell": {"a": 6.52, "b": 15.192, "c": 9.899, "beta": 102.83}, "sites": [["As", "2e", 0.3797, 0.25, 0.2232], ["As", "2e", 0.5867, 0.25, 0.8049], ["As", "4f", 0.0931, 0.1317, 0.8226], ["As", "4f", 0.1026, 0.6186, 0.7974], ["As", "4f", 0.4092, 0.5146, 0.1784], ["Se", "2a", 0, 0, 0], ["Se", "2e", 0.192, 0.25, 0.6608], ["Se", "2e", 0.7517, 0.25, 0.3488], ["Se", "2e", 0.981, 0.25, 0.9773], ["Se", "4f", 0.2139, 0.5025, 0.6602], ["Se", "4f", 0.2576, 0.1275, 0.3503], ["Se", "4f", 0.3054, 0.6229, 0.3409], ["Se", "4f", 0.484, 0.1262, 0.9794]], "relaxed_in": "r²SCAN+rVV10", "starting_structure": "a guess, made by putting other elements into another crystal's structure, and relaxing or resizing it with learned potentials", "slab": {"atoms": 240, "thickness_A": 17.0, "surface_cell": {"a": 15.19, "b": 22.18, "gamma": 90.0}}}, "values": {"surface_energy_J_per_m2": null, "ionisation_energy_eV": null, "electron_affinity_eV": null}, "ground_state": {"method": "r²SCAN+rVV10", "program": "dft", "energy_above_hull_meV_per_atom": 29, "magnetic_order": "none"}, "notes_on_the_results": {"notes": ["More than 3.5 Å below the face, neighbouring atoms move 0.5 Å against each other as the slab relaxes, so it may no longer be a piece of this crystal. So its figures are unreliable, and none is given as a value.", "The remaining notes are on the crystal's structure and ground state.", "The crystal lies 29 meV per atom above another structure of this formula, a measured one (COD 9011471) in space group P2_1/c.", "At its size, the gap in r²SCAN+rVV10 is typically 20 to 40% too narrow, by our tests, and can be under half the real one."], "on_the_method": {"known_error": "None applies, since it gives no value."}}, "run_times": {"this_property": ["The learned potential PET-OMat, first guess at the structure, which DFT may not use (40 atoms): 19 s on 4 vCPUs (AMD EPYC).", "The learned potential PET-OMat, screening and relaxations of candidate slabs, 6 runs: from 15 s (at most 128 atoms) to 8.1 min (at most 128 atoms, 12 faces) on 16 vCPUs (AMD EPYC), summing to 25 min.", "r²SCAN+rVV10 relaxation in a fixed cell, 11 runs (cell with vacuum): from 2.8 min (80 atoms, 6 k-points, 7 steps) to 20 min (120 atoms, 12 k-points, 12 steps) on 16 vCPUs (Intel Xeon), summing to 90 min.", "r²SCAN+rVV10 single point, 17 runs: from 57 s (40 atoms, 50 k-points) to 12 min (120 atoms, 27 k-points, cell with vacuum) on 16 vCPUs, summing to 1.8 h.", "r²SCAN+rVV10 single point with band energies, 2 runs (240 atoms, 4 k-points, bands at 9 k-points, cell with vacuum): 12 to 18 min each on 32 vCPUs (Intel Xeon).", "r²SCAN+rVV10 single point with band energies, 3 runs: from 20 s (40 atoms, 16 k-points, bands at 1 k-point) to 13 min (160 atoms, 9 k-points, bands at 14 k-points, cell with vacuum) on 16 vCPUs, summing to 14 min.", "HSE06 single point with band energies (40 atoms, 6 k-points, bands at 5 k-points): 82 s on 32 vCPUs (AMD EPYC).", "Together these used 79 vCPU-hours.", "These runs were for 5 cuts of its faces together."]}}